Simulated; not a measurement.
{"formula": "CaNiPdO4", "space_group": "Imma", "property": "lattice thermal conductivity", "of": {"temperature_K": 300}, "method": {"name": "harmonic phonons by finite displacements in r²SCAN+U", "program": "Our DFT code for the forces and phonopy 4.13 for the interpolation, with our own scripts for the force constants and sums", "known_error": "In our tests of r²SCAN, 11 of 136 crystals with a measured structure had an imaginary mode, and in 7 crystals whose lowest mode was at 20i to 73i cm⁻¹, VASP's lay within 9 cm⁻¹ of it."}, "notes": ["Wavevectors q are in the reciprocal axes of the conventional cell.", "The remaining notes are on the crystal's structure and ground state.", "In our tests on oxides of divalent Mn or Ni, the gap in r²SCAN with a U was mostly too narrow, by up to 1.8 eV.", "r²SCAN+U can choose the wrong magnetic order, or give one to a crystal that really has none."], "structure": {"cell": {"a": 6.092, "b": 6.129, "c": 9.197}, "sites": [["Ca", "4e", 0, 0.25, 0.6368], ["Ni", "4c", 0.25, 0.25, 0.25], ["Pd", "4a", 0, 0, 0], ["O", "8h", 0, 0.0265, 0.2183], ["O", "8i", 0.2149, 0.25, 0.0161]], "relaxed_in": "r²SCAN+U (U = 2.4 eV on Ni)", "starting_structure": "a calculated one from the Alexandria database"}, "values": {"conductivity_W_per_m_K": null}, "ground_state": {"method": "r²SCAN+U", "program": "our DFT code", "energy_above_hull_meV_per_atom": 66, "magnetic_order": "antiferromagnetic"}, "notes_on_the_results": {"notes": ["No conductivity was calculated, since the Boltzmann equation needs every phonon to be real.", "There are imaginary modes at 1 of the 5 wavevectors that were calculated. The lowest calculated mode is 56i cm⁻¹ at the zone-boundary point q = (0, 0, 1). It has 42% of its kinetic energy on O, 36% on Ni and 22% on Ca, and moves the atoms mostly along a. O moves furthest. So the crystal would distort at 0 K, unless zero-point motion prevents it. Heat can make such a structure stable, which harmonic phonons can't show."]}, "run_times": {"this_property": ["Our DFT code, r²SCAN+U single point, 65 runs (spin-polarised): from 42 s (28 atoms, 192 k-points) to 5.4 min (56 atoms, 96 k-points) on 16 vCPUs (AMD EPYC), summing to 3.7 h.", "Our DFT code, PBEsol+U single point (28 atoms, 24 k-points, spin-polarised): 21 s on 4 vCPUs (AMD EPYC).", "Our DFT code, PBEsol+U single point, 2 runs (28 atoms, spin-polarised): 19 s (128 k-points) and 22 s (120 k-points) on 16 vCPUs (AMD EPYC).", "Our DFT code, PBEsol+U relaxation (28 atoms, 72 k-points, spin-polarised, 6 steps): 27 s on 16 vCPUs (AMD EPYC).", "Our DFT code, PBEsol+U single point with band energies, 2 runs (28 atoms, 120 k-points, spin-polarised): 28 s (bands at 30 k-points) and 44 s (bands at 103 k-points) on 16 vCPUs (AMD EPYC).", "Our DFT code, PBEsol+U DFPT permittivity and Born charges with their ground state (28 atoms, 120 k-points, further k-points of its own for the field's response, spin-polarised): 3.4 min on 16 vCPUs (AMD EPYC).", "phonopy, phonon spectrum and thermal properties from given force constants (14 atoms): 7 s on 4 vCPUs (AMD EPYC).", "phonopy, phonon density of states from given force constants (14 atoms): 4 s on 4 vCPUs (AMD EPYC).", "Together these used 61 vCPU-hours."]}}